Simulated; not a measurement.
{"formula": "Ge(SeO3)2", "space_group": "P2_1/c", "property": "point defect", "of": {"defect": "interstitial O"}, "method": {"name": "DD-RSH-CAM supercell at one k-point, with the atoms held where r²SCAN left them after a search in PBEsol, and corrected for its size", "program": "VASP 6.6.1, with our DFT code for the band gap and the permittivities, and pydefect 0.10.1 for the correction", "known_error": "This sort of defect wasn't checked systematically, but donors' levels deeper than 0.1 eV were 0.4 eV from measured ones on average, and anion vacancies' 0.2 eV."}, "notes": ["Charges from +2 to −2 were calculated, in a supercell of 72 atoms whose images lie 10.1 Å apart. There, at one mean-value k-point, away from Γ, VASP relaxed 16 defect structures with PBEsol, and then, with r²SCAN, the best at each charge that the defect held. A relaxation stops, often at its first step in the second functional, once it is predicted to gain under 4 meV more in the first or 8 meV in the second, and that gain is counted. One that runs out of steps may have up to 50 meV left. The size correction (after Kumagai and Oba) uses a static permittivity of 6.4 to 8.9 by axis.", "Each charge's spin was chosen at a k-point that splits degenerate levels, and in PBEsol unless another came close there, so a higher one may be the true one. Only its likeliest places were calculated, so a lower one may have been missed. Only the nearest neighbours are listed, so longer bonds may be left out.", "The remaining notes are on the crystal's structure and ground state.", "The gap in r²SCAN is typically 20 to 30% too narrow, by our tests."], "caution": "Some of these results are doubtful; see the notes after them.", "structure": {"cell": {"a": 5.067, "b": 6.879, "c": 8.83, "beta": 124.1}, "sites": [["Ge", "2a", 0, 0, 0], ["Se", "4e", 0.3106, 0.1727, 0.7964], ["O", "4e", 0.1951, 0.0891, 0.242], ["O", "4e", 0.2882, 0.7128, 0.5872], ["O", "4e", 0.2839, 0.1604, 0.9828]], "relaxed_in": "r²SCAN", "starting_structure": "a calculated one from the Materials Project"}, "values": {"host_band_gap_eV": 7.81, "stable_charges": null, "transition_levels": [{"charges": "+2/+1", "above_valence_band_eV": null, "below_conduction_band_eV": null}, {"charges": "+1/0", "above_valence_band_eV": 1.08, "below_conduction_band_eV": 6.73}, {"charges": "0/-2", "above_valence_band_eV": 5.53, "below_conduction_band_eV": 2.28}]}, "ground_state": {"method": "r²SCAN", "program": "our DFT code", "energy_above_hull_meV_per_atom": 0, "magnetic_order": "none"}, "notes_on_the_results": {"notes": ["VASP then ran DD-RSH-CAM on six of the defect's structures and on the perfect cell, with the atoms held. Those are the states that were stable in r²SCAN or might become so, and the hybrid hasn't tested any other charge. The valence-band top is the perfect cell's highest level, moved by r²SCAN's step from its k-point to the true top, and the gap of 7.8 eV is DD-RSH-CAM's by our DFT code. DD-RSH-CAM's share of exact exchange falls from 100% at short range to 30% at long range, which is the inverse of the crystal's electronic permittivity, and is half way between at 0.4 Å.", "The study in r²SCAN has these doubts. At a charge of +2, but for the move of the valence-band top to HSE06's, holes are bound hardly more deeply than in the perfect crystal, if at all, and may lie on the host. So that charge isn't counted. Whether a charge more positive than +1 is stable isn't known, since that turns on an energy that this method can't give. The hybrid ran only on its structures, so a level beside a charge of +2 isn't settled here either.", "As the Fermi level rises through the gap, the defect's charge seems to go from +2 to +1, then 0, then −2. (+2/+1) isn't settled, and came out 0.57 eV above the valence-band top and 7.23 eV below the conduction-band bottom. (+1/0) lies 1.08 eV above the valence-band top and 6.73 eV below the conduction-band bottom. (0/−2) lies 5.53 eV above the valence-band top and 2.28 eV below the conduction-band bottom. It takes more than one electron at once (negative U), and there the charge −1 lies 0.58 eV higher.", "Counting from the valence-band top, the study from r²SCAN's energies, in HSE06's gap of 5.8 eV, has (+2/+1) at 0.30 eV; (+1/0) at 0.46 eV; (0/−2) at 3.86 eV. That puts (+2/+1) 5.53 eV, (+1/0) 5.37 eV and (0/−2) 1.97 eV below HSE06's conduction-band bottom. Not all of that study's levels are settled.", "At a charge of −2, it has 1 Se at 1.61 Å, and one O atom has moved 0.8 Å away from it. At a charge of 0, it has 1 Se at 1.59 Å. At a charge of +1, with one unpaired electron and 72% of the atoms' spin on one O, it has 1 O at 1.30 Å. At a charge of +2, it has 1 O at 1.34 Å.", "At a charge of −2, DD-RSH-CAM leaves a force of 3.3 eV/Å, net of any in the perfect cell, on an atom, so that state might gain up to some tenths of an eV by relaxing.", "In the study in r²SCAN, the last hole at a charge of +1 is bound hardly more deeply, if at all, than one that traps itself in the perfect crystal, which gains 0.59 eV with its self-interaction avoided. So it may belong or pass to the host, and that charge may not be stable. In our tests on nine oxides of Zn, Cd or main-group metals, DD-RSH-CAM's gap was always wider than the measured one, by 0.7 eV on average. So this gap may be too wide, and levels may lie nearer one edge or both than is given."]}, "run_times": {"this_property": ["Our DFT code, r²SCAN DFPT permittivity and Born charges with their ground state (18 atoms, 40 k-points, further k-points of its own for the field's response): 12 s on 16 vCPUs (AMD EPYC).", "Our DFT code, RPA@r²SCAN dielectric matrix at one q-point with its ground state (18 atoms, 2 k-points, 1,063 empty bands, 150 eV screening cutoff): 24 s on 16 vCPUs (AMD EPYC).", "Our DFT code, DD-RSH-CAM single point (18 atoms, 24 k-points): 55 s on 16 vCPUs (Intel Xeon).", "Our DFT code, DD-RSH-CAM's screened stand-in single point with band energies (18 atoms, 24 k-points, bands at 5 k-points): 84 s on 16 vCPUs (AMD EPYC).", "Our DFT code, r²SCAN single point (18 atoms, 40 k-points): 8 s on 4 vCPUs (AMD EPYC).", "Our DFT code, HSE06 single point with band energies (18 atoms, 24 k-points, bands at 5 k-points): 74 s on 16 vCPUs (AMD EPYC).", "Our DFT code, r²SCAN single point with band energies (18 atoms, 72 k-points, bands at 4 k-points): 12 s on 4 vCPUs (AMD EPYC).", "Our DFT code, r²SCAN DFPT Γ-point phonons, permittivity and Born charges with their ground state (18 atoms, 40 k-points, further k-points of its own for the field's response): 30 s on 16 vCPUs (AMD EPYC).", "pydefect, finite-size charge corrections, 25 runs: 2 to 5 s each on 4 vCPUs, summing to 71 s.", "Its runs, timed or not, include those on the perfect crystal, and the semilocal search for the defect's structures."]}}